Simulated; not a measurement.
{"formula": "BaSrAu", "space_group": "C2/m", "property": "relaxed structure and formation energy", "method": {"name": "r²SCAN+rVV10", "program": "dft", "known_error": "On layered crystals in our tests, it missed measured formation enthalpies by 0.08 eV per atom and volumes by 1.9% on average. Its competing phases and elements may have used any of our builds. Put on one zero, their energies agreed within 0.13 meV per atom in nine of ten, but about one magnetic run in fifty ended in another state."}, "notes": ["A learned potential took the relaxation's first steps, and DFT finished it. No distortion of lower symmetry was looked for, except any that an order of spins or orbitals brings, so the crystal may be unstable against one.", "In our tests the cohesive energies of 22 transition metals missed by 0.4 eV per atom on average, and a compound carries its elements' errors in proportion.", "The states at the Fermi level are averaged over about 0.1 eV.", "The formation energy is relative to bcc Ba, fcc Sr (ferromagnetic in r²SCAN+rVV10, unlike the real metal; the moments lower that metal by about 8 meV per Sr atom) and fcc Au."], "caution": "Some of these results are doubtful; see the notes after them.", "values": {"formation_energy_eV_per_atom": -0.505, "cohesive_energy_eV_per_atom": 3.17, "band_gap_eV": 0.0, "states_at_fermi_level_per_eV_per_atom": 0.54, "unenhanced_sommerfeld_coefficient_mJ_per_K2_per_mol_of_atoms": 1.28, "density_g_per_cm3": 5.22, "volume_Å3_per_atom": 44.76, "magnetic_order": "antiferromagnetic", "kind_of_order_is_decided_in_this_method": true, "net_moment_μB_per_formula_unit": 0.0, "dimensions_of_bonding": 2, "is_polar": false, "nearest_neighbours_Å": {"Sr–Au": 3.12, "Ba–Au": 3.24}, "neighbours": {"Ba": "3 Au at 3.24 Å", "Sr": "3 Au (2 at 3.12 and 1 at 3.13 Å)", "Au": "3 Sr (2 at 3.12 and 1 at 3.13 Å) and 3 Ba at 3.24 Å"}, "energy_above_hull_meV_per_atom": null}, "structure": {"cell": {"a": 16.693, "b": 4.6, "c": 7.998, "beta": 119}, "sites": [["Ba", "4i", 0.1268, 0, 0.2932], ["Sr", "4i", 0.3659, 0, 0.2008], ["Au", "4i", 0.2487, 0, 0.7547]], "relaxed_in": "r²SCAN+rVV10", "before_relaxation": {"source": "a calculated one from the Alexandria database", "space_group": "C2/m", "cell": {"a": 16.793, "b": 4.682, "c": 8.098, "beta": 118.39}, "sites": [["Ba", "4i", 0.128, 0, 0.2984], ["Sr", "4i", 0.3637, 0, 0.1981], ["Au", "4i", 0.25, 0, 0.7568]]}}, "notes_on_the_results": {"notes": ["The energy above the hull has no value, since the competing phases weren't searched for spins that no one atom holds, which could lower them too. Nor were the elements, so the formation energy may be too low. The crystal's state without spin lies at least 44 meV per atom above the hull, by our list of measured and predicted phases in the same method, and perhaps much more. Another structure of this formula, one built by analogy with a form of SrCaAu, in space group Pbca, lies 33 meV per atom below the crystal's state without spin.", "The strongest bonds, judged by their lengths, form layers, and the shortest contact between those is Ba–Ba at 4.55 Å.", "The spin density's absolute value adds up to 0.61 μB per formula unit, and the moments within atomic spheres, without their signs, to 0.02. Before it's relaxed, this state lies 3.9 meV per atom below the one without spin, and 3.6 on a finer k-mesh. DFT often gives a metal weak moments that the real one lacks, so this one's may not be real.", "Its bands and formation energy have no values with spin–orbit coupling, since the run with it ended with other moments than the run without, which may or may not be the coupling's doing. Those runs have no gap, with the coupling or without it.", "The Ba–Ba contact of 4.55 Å isn't counted as a bond, but is at most 5% longer than the bonds in Ba metal, so the crystal's bonding may well be three-dimensional after all."]}, "run_times": {"relaxation_and_ground_state": ["The learned potential PET-MAD, first guess at the structure, which DFT may not use (6 atoms): 11 s on 4 vCPUs (Intel Xeon).", "r²SCAN+rVV10 single point, 2 runs (6 atoms): 14 s (135 k-points, light settings) and 33 s (45 k-points, spin-polarised) on 4 vCPUs (Intel Xeon).", "r²SCAN+rVV10 single point, 2 runs (6 atoms, 135 k-points, spin-polarised, light settings): 7 to 11 s each on 16 vCPUs (AMD EPYC).", "r²SCAN+rVV10 relaxation, 2 runs (6 atoms): 6 s (135 k-points, 5 steps) and 24 s (384 k-points, 4 steps) on 16 vCPUs.", "r²SCAN+rVV10 single point, 24 runs: from 10 s (6 atoms, 72 k-points, light settings) to 6.3 min (12 atoms, 192 k-points, spin-polarised) on 4 vCPUs (Intel Xeon), summing to 39 min.", "r²SCAN+rVV10 single point (12 atoms, 400 k-points, spin-polarised): 3.5 min on 16 vCPUs (Intel Xeon).", "r²SCAN+rVV10 relaxation, 2 runs (12 atoms, spin-polarised): 1.7 min (72 k-points, 5 steps) and 2.4 min (192 k-points, 2 steps) on 16 vCPUs (Intel Xeon).", "r²SCAN+rVV10 single point with band energies (12 atoms, 192 k-points, bands at 150 k-points, spin-polarised): 4.2 min on 16 vCPUs (Intel Xeon).", "r²SCAN+rVV10 single point with density of states (12 atoms, 32 k-points, 256-point k-mesh for the density of states, spin-polarised): 2.8 min on 4 vCPUs (Intel Xeon).", "r²SCAN+rVV10+SOC single point with density of states (12 atoms, 32 k-points, 256-point k-mesh for the density of states): 24 min on 16 vCPUs (Intel Xeon).", "Together these used 12 vCPU-hours."]}}